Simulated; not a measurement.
{"formula": "KMgF3", "space_group": "Pm-3m", "property": "the elastic constants, and the bulk, shear and Young's moduli", "method": {"name": "small strains, starting from the crystal as relaxed in revPBE+D3", "program": "our DFT code", "run_in": "revPBE+D3", "as_run": ["Our DFT code strained the relaxed crystal, in revPBE+D3."], "in_general": "The cell is strained slightly along each independent direction, its atoms are relaxed, and the elastic constants are read from the stresses, in the ground state's own method and magnetic order. The moduli are Hill's means for a dense polycrystal at 0 K. They say how a perfect crystal gives at first, and nothing of when it yields or breaks. Our DFT code, VASP or ABINIT gives the forces and stresses, and our own scripts fit the constants to them. Outside our DFT code they also relax the atoms, and they correct VASP's stress for its cutoff."}, "notes": ["Our DFT code strained the relaxed crystal, in revPBE+D3."], "values": {"bulk_modulus_in_GPa": 65, "shear_modulus_in_GPa": 44, "Young's_modulus_in_GPa": 108}, "structure": {"cell": {"a": 4.047}, "sites": [["K", "1a", 0, 0, 0], ["Mg", "1b", 0.5, 0.5, 0.5], ["F", "3c", 0, 0.5, 0.5]], "relaxed_in": "revPBE+D3", "starting_structure": "a measured one from the Crystallography Open Database"}, "notes_on_the_results": {"notes": ["Elastic constants in GPa (atoms relaxed under strains of about 1%): C₁₁ = 123, C₁₂ = 36.1, C₄₄ = 44.8.", "A polycrystal, by Hill's mean: bulk modulus 65.1 GPa, shear modulus 44.3 GPa, Young's modulus 108 GPa, Poisson's ratio 0.22."]}, "run_times": {"this_calculation": ["Our DFT code, revPBE+D3 relaxation in a fixed cell for the elastic constants, 2 runs (5 atoms, 256 k-points, 1 step): 1 s each on 4 vCPUs (AMD EPYC)."]}}